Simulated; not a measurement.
{"formula": "Sr2Cu2ZrS5", "space_group": "C2/m", "property": "elastic stiffness", "method": {"name": "r²SCAN, from the stresses under strains of about 1% with the atoms relaxed, at 0 K", "program": "dft", "known_error": "In our tests of r²SCAN on semiconductors and insulators without moments, the bulk modulus was typically 6% from the measured one (167 crystals), and the shear modulus 4%, mostly too high (57)."}, "notes": ["The constants are the independent ones, in Voigt's notation, with x along a and y in the plane of a and b.", "The first three moduli are a polycrystal's, as Hill's means of Reuss's and Voigt's bounds, and they give the sound speeds and the Debye temperature. The hydrostatic bulk modulus is a single crystal's, in the limit of zero pressure. The minimum conductivity is Cahill's estimate of what vibrations alone would carry in the same solid fully disordered, at high temperature, and isn't the crystal's.", "An elastically stable crystal can still have unstable vibrations.", "The remaining notes are on the crystal's structure and ground state.", "r²SCAN puts Cu's and Ag's filled d levels too high, so such a compound's gap is typically 0.6 to 1.1 eV too narrow, and can close."], "structure": {"cell": {"a": 13.078, "b": 3.877, "c": 9.118, "beta": 116.47}, "sites": [["Sr", "4i", 0.1741, 0, 0.7021], ["Cu", "4i", 0.4444, 0, 0.7079], ["Zr", "2a", 0, 0, 0], ["S", "2d", 0, 0.5, 0.5], ["S", "4i", 0.1536, 0, 0.3011], ["S", "4i", 0.385, 0, 0.057]], "relaxed_in": "r²SCAN", "starting_structure": "a calculated one, made by putting other elements into a structure from the Materials Project or the Crystallography Open Database and relaxing it with the learned potential PET-OMat"}, "values": {"bulk_modulus_GPa": 62.6, "shear_modulus_GPa": 34.4, "young_modulus_GPa": 87.2, "poisson_ratio": 0.27, "elastically_stable": true, "elastic_constants_GPa": {"C11": 97.7, "C12": 39.6, "C13": 47.7, "C22": 145, "C23": 30.2, "C33": 91.9, "C44": 30.9, "C55": 32.5, "C66": 44.6, "C15": 0.3, "C25": 1.3, "C35": -4.6, "C46": 8.4}, "density_g_per_cm3": 4.44, "hydrostatic_bulk_modulus_GPa": 61.9, "bulk_modulus_bounds_GPa": [61.9, 63.3], "shear_modulus_bounds_GPa": [32.7, 36.1], "universal_anisotropy_index": 0.54, "bulk_over_shear_modulus": 1.82, "young_moduli_along_x_y_z_GPa": [68.6, 127, 67.0], "linear_compressibilities_along_x_y_z_per_TPa": [5.25, 4.02, 6.88], "longitudinal_sound_speed_km_per_s": 4.94, "transverse_sound_speed_km_per_s": 2.78, "mean_sound_speed_km_per_s": 3.09, "debye_temperature_K": 336, "minimum_lattice_thermal_conductivity_W_per_m_K": 0.78}, "ground_state": {"method": "r²SCAN", "program": "dft", "energy_above_hull_meV_per_atom": 0, "magnetic_order": "none"}, "run_times": {"this_property": ["r²SCAN relaxation in a fixed cell for the elastic constants, 8 runs (10 atoms, 15×15×15 k-mesh): from 4.5 min to 9.8 min (both of those: 6 steps) on 16 vCPUs (AMD EPYC), summing to 61 min."]}}